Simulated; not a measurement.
{"formula": "SrCa2Pd2", "space_group": "C2/c", "property": "relaxed structure and formation energy", "method": {"name": "r²SCAN", "program": "dft", "known_error": "On alloys and other crystals with few anions or none in our tests, it missed measured formation enthalpies by 0.05 eV per atom and volumes by 1.5% on average. Its competing phases and elements may have used any of our builds. Put on one zero, their energies agreed within 0.13 meV per atom in nine of ten, but about one magnetic run in fifty ended in another state."}, "notes": ["A learned potential took the relaxation's first steps, and DFT finished it. No distortion of lower symmetry was looked for, except any that an order of spins or orbitals brings, so the crystal may be unstable against one.", "The hull is built from a list of measured and predicted phases of these elements, in the same method. Most of those were relaxed by a learned potential and then loosely by DFT, which in a few left the potential's cell as it was.", "In our tests the cohesive energies of 22 transition metals missed by 0.4 eV per atom on average, and a compound carries its elements' errors in proportion.", "The states at the Fermi level are averaged over about 0.1 eV.", "The formation energy is relative to fcc Sr (ferromagnetic in r²SCAN, unlike the real metal; the moments lower that metal by about 8 meV per Sr atom), fcc Ca and fcc Pd (ferromagnetic in r²SCAN, unlike the real metal; the moments lower that metal by about 10 meV per Pd atom)."], "values": {"formation_energy_eV_per_atom": -0.516, "energy_above_hull_meV_per_atom": 77, "cohesive_energy_eV_per_atom": 3.35, "band_gap_eV": 0.0, "states_at_fermi_level_per_eV_per_atom": 0.5, "unenhanced_sommerfeld_coefficient_mJ_per_K2_per_mol_of_atoms": 1.17, "density_g_per_cm3": 4.35, "volume_Å3_per_atom": 29.06, "magnetic_order": "none", "dimensions_of_bonding": 3, "is_polar": false, "nearest_neighbours_Å": {"Ca–Pd": 2.87, "Sr–Pd": 3.17}, "neighbours": {"Sr": "6 Pd (2 at 3.17, 2 at 3.27 and 2 at 3.65 Å) and 10 Ca at 3.87 to 4.21 Å", "Ca": "4 Pd at 2.87 to 3.08 Å, 3 Ca (1 at 3.51 and 2 at 3.62 Å) and 5 Sr at 3.87 to 4.21 Å", "Pd": "4 Ca at 2.87 to 3.08 Å, 2 Pd at 2.87 and 3.01 Å and 3 Sr (1 at 3.17, 1 at 3.27 and 1 at 3.65 Å)"}, "lowest_mixture_of_other_formulas": [{"formula": "Ca3Pd2", "space_group": "R-3", "share_of_atoms": 0.667, "formation_energy_eV_per_atom": -0.621, "structure_is_from": "the Materials Project"}, {"formula": "Sr3Pd2", "space_group": "R-3", "share_of_atoms": 0.333, "formation_energy_eV_per_atom": -0.538, "structure_is_by_analogy": true}], "energy_above_that_mixture_meV_per_atom": 77}, "structure": {"cell": {"a": 13.365, "b": 6.3, "c": 8.206, "beta": 122.75}, "sites": [["Sr", "4e", 0, 0.1376, 0.25], ["Ca", "8f", 0.1971, 0.3934, 0.7848], ["Pd", "8f", 0.0617, 0.3294, 0.9573]], "relaxed_in": "r²SCAN", "before_relaxation": {"source": "a calculated one from the Alexandria database", "space_group": "C2/c", "cell": {"a": 13.403, "b": 6.321, "c": 8.265, "beta": 122.84}, "sites": [["Sr", "4e", 0, 0.1378, 0.25], ["Ca", "8f", 0.1985, 0.3935, 0.7853], ["Pd", "8f", 0.062, 0.3283, 0.9577]]}}, "notes_on_the_results": {"notes": ["Another structure of this formula, one built by analogy with a form of Ca₂MgPd₂, in space group Immm, lies 19 meV per atom above the crystal.", "No lower state came from starting with parallel spins."]}, "run_times": {"relaxation_and_ground_state": ["The learned potential PET-MAD, first guess at the structure, which DFT may not use (10 atoms): 15 s on 4 vCPUs (Intel Xeon).", "r²SCAN single point, 2 runs (10 atoms): 17 s (120 k-points, light settings) and 47 s (36 k-points, spin-polarised) on 4 vCPUs (Intel Xeon).", "r²SCAN single point, 3 runs (10 atoms): from 9 s (120 k-points, spin-polarised, light settings) to 13 s (320 k-points) on 16 vCPUs, summing to 35 s.", "r²SCAN relaxation (10 atoms, 144 k-points, 5 steps): 13 s on 16 vCPUs (Intel Xeon).", "r²SCAN single point with band energies (10 atoms, 160 k-points, bands at 216 k-points): 18 s on 16 vCPUs (AMD EPYC).", "Together these used 23 vCPU-minutes."]}}